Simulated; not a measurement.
{"title": "Infrared bands of the groups that end Si₀.₅Ge₀.₅(100)-(2×1), with one H on each dimer atom", "sort": "a face's ending", "surface": "Si₀.₅Ge₀.₅(100)-(2×1), with one H on each dimer atom", "series": [{"series": "faces that are ended with H", "what_changes": "the surface", "here": "Si₀.₅Ge₀.₅(100)-(2×1), with one H on each dimer atom"}], "method": {"structures": "The slab was cut from the bulk crystal, with 7 atomic layers and an H-capped back. The lowest 2 layers and their H are held. The alloy is one random arrangement, with each layer half Ge and every dimer Si–Ge, whereas Ge gathers at a real face. r²SCAN+rVV10 in our DFT code relaxed the slab. The periodic cell is 11.07 by 11.07 Å at 90°, with about 10 Å of vacuum along z. For this record each method relaxed all but the 32 held atoms again, in that same cell, by our quasi-Newton optimiser on VASP's forces, to 0.015 eV/Å unless a doubt says otherwise.", "dft": "Plane-wave PAW DFT in VASP 6.6.1, with a cutoff of 520 eV, a 2×2 mesh of k-points shifted from Γ by 0.5 and 0.5 of a step, Gaussian smearing of 0.01 eV, a dipole correction, and no spin unless a note says so. The slab's Ge has no semicore shells, but for some or all of the atoms that move. A value is r²SCAN+rVV10's unless it names another method.", "vibrations": "Each method's force constants are from central differences of its forces, at ±0.03 Å, or ±0.015 Å for an H on C, N, O, F or another H. Only the atoms whose positions are listed move: the top's ending groups, and usually the atoms that hold them. The others are held in place, and atoms that a translation of the slab relates share their constants.", "bands": "A band gathers nearby modes with one assignment, and gives their summed intensity and their mean wavenumber, weighted by the intensities of r²SCAN+rVV10's modes. Another method's modes, and those with every moving H replaced by D, are matched by overlap, and left out where that is poor. Modes under 300 cm⁻¹ aren't given, nor the slab's own, nor most that are dark because like groups move out of phase. A band's coupling is the kinetic energy that the held neighbours would have as free masses, as a share of its own. It's stated from 4%, where the band is less sure, and the band is left out from 8%, or from 30% for a ligand's own motion. Some that are given still lie among the slab's own phonons, and would mix with them.", "assignments": "Our code makes the assignments, by each bond's share of the potential energy and the bends' kinetic energies. Shares are rough for bends, and for bonds in a ring or a bridge, so a name with a share under half is unsure too. “On” lists a group's bonded neighbours, and a dash says nothing of a bond's order. A force constant is the Cartesian one between the bond's two atoms, along the bond, and not a valence one.", "intensities": "An intensity is the usual double-harmonic one, per mole of cells, for only the named directions of the field. The normal one is from the slope of the whole cell's dipole, so it includes the slab's screening, and is that for a field in the vacuum. That slope is found from the forces in fields of ±0.1 V/Å. The in-plane one sums both directions, from PBEsol's Born charges by perturbation theory, with no dipole correction. These are rough on so few k-points, and what their sum misses zero by is taken off the slab's own heavy atoms. ", "anharmonicity": "“With anharmonicity” is an estimate for stretches of H, which takes each bond as a Morse oscillator whose exponent is from DFT's forces at ±0.06 Å, with one exponent for all of a carbon's H. It's rough for hydrogen-bonded groups."}, "known_errors": ["Against 31 measured bands of groups on semiconductors, r²SCAN+rVV10's wavenumbers (with anharmonicity for stretches of H, and otherwise harmonic) are a median 0.6% off, or 12 cm⁻¹, with 12 too high. 30 are within 6%, and the worst is 7% off. Of 23 differences of 20 cm⁻¹ or more between like bands, 23 have the right sign, and their median error is 30%. That passed our marks, which were a median of 2.5%, nine in ten within 6%, four signs in five, and differences to 50%.", "Intensities weren't checked on surfaces. In 21 measured bands of 8 small gases, r²SCAN+rVV10's are a median 18% off, and lie between 0.7 and 1.6 times the measured ones, which are themselves unsure by 10 to 20%.", "On 10 structures, letting one more shell of atoms move moved the bands above 1200 cm⁻¹ by a median of under 0.1% (at most 0.9%), and moved or split the lower ones by a median 0.7% (at most 7.4%). The former's intensities of over 10 km/mol changed by a median of under 1% (at most 87%).", "On 10 structures, a cutoff of 800 eV with finer grids (or on a metal a finer k-mesh and semicore shells) moved the bands above 1200 cm⁻¹ by a median 0.4% (at most 0.9%), and moved or split the lower ones by a median 0.2% (at most 2.1%). The former's intensities of over 10 km/mol changed by a median 3% (at most 25%).", "Wavenumbers are unscaled, and are for this one structure at rest, with its periodic images moving in phase. Overtones, Fermi resonances, line widths, temperature, other conformers and sites, and coupling to groups that are held are all left out."], "on_this_surface": {"moving_atoms": "Ge₄Si₄H₈", "modes_given": "24 of 48", "bands": [{"assignment": "Si–H stretch of SiH on two Ge and Si", "at": "Si49 Si51", "share_percent": 70, "mixed_with": "Si–H stretch of SiH on Ge and two Si (18%)", "modes": 2, "harmonic_per_cm": {"r²SCAN+rVV10": 2161, "rev-vdW-DF2": 2083, "PBEsol": 2096}, "with_anharmonicity_per_cm": 2080, "harmonic_with_D_per_cm": 1555, "normal_intensity_km_per_mol": {"r²SCAN+rVV10": 79, "rev-vdW-DF2": 72, "PBEsol": 62}, "in_plane_intensity_km_per_mol": {"PBEsol": 41}, "bond_Å": {"r²SCAN+rVV10": 1.492, "rev-vdW-DF2": 1.505, "PBEsol": 1.507}, "force_constant_eV_per_Å2": 16.2}, {"assignment": "Si–H stretch of SiH on three Ge", "at": "Si53", "share_percent": 62, "mixed_with": "Si–H stretch of SiH on two Ge and Si (37%)", "modes": 1, "harmonic_per_cm": {"r²SCAN+rVV10": 2159, "rev-vdW-DF2": 2081, "PBEsol": 2094}, "with_anharmonicity_per_cm": 2078, "harmonic_with_D_per_cm": 1554, "normal_intensity_km_per_mol": {"r²SCAN+rVV10": 3.3, "rev-vdW-DF2": 1.7, "PBEsol": 0.3}, "in_plane_intensity_km_per_mol": {"PBEsol": 0.2}, "bond_Å": {"r²SCAN+rVV10": 1.492, "rev-vdW-DF2": 1.505, "PBEsol": 1.506}, "force_constant_eV_per_Å2": 16.3}, {"assignment": "Si–H stretch of SiH on Ge and two Si", "at": "Si55", "share_percent": 62, "mixed_with": "Si–H stretch of SiH on two Ge and Si (22%); Si–H stretch of SiH on three Ge (15%)", "modes": 1, "harmonic_per_cm": {"r²SCAN+rVV10": 2157, "rev-vdW-DF2": 2078, "PBEsol": 2092}, "with_anharmonicity_per_cm": 2076, "harmonic_with_D_per_cm": 1552, "normal_intensity_km_per_mol": {"r²SCAN+rVV10": 3.3, "rev-vdW-DF2": 3.4, "PBEsol": 3.3}, "in_plane_intensity_km_per_mol": {"PBEsol": 35}, "bond_Å": {"r²SCAN+rVV10": 1.492, "rev-vdW-DF2": 1.506, "PBEsol": 1.507}, "force_constant_eV_per_Å2": 16.1}, {"assignment": "Ge–H stretch of GeH on three Si", "at": "Ge50", "share_percent": 73, "mixed_with": "Ge–H stretch of GeH on Ge and two Si (20%)", "modes": 1, "harmonic_per_cm": {"r²SCAN+rVV10": 2067, "rev-vdW-DF2": 1980, "PBEsol": 2010}, "with_anharmonicity_per_cm": 1985, "harmonic_with_D_per_cm": 1472, "normal_intensity_km_per_mol": {"r²SCAN+rVV10": 73, "rev-vdW-DF2": 53, "PBEsol": 45}, "in_plane_intensity_km_per_mol": {"PBEsol": 34}, "bond_Å": {"r²SCAN+rVV10": 1.539, "rev-vdW-DF2": 1.554, "PBEsol": 1.547}, "force_constant_eV_per_Å2": 15.0}, {"assignment": "Ge–H stretch of GeH on Ge and two Si", "at": "Ge54 Ge56", "modes": 2, "harmonic_per_cm": {"r²SCAN+rVV10": 2063, "rev-vdW-DF2": 1974, "PBEsol": 2005}, "with_anharmonicity_per_cm": 1981, "harmonic_with_D_per_cm": 1468, "normal_intensity_km_per_mol": {"r²SCAN+rVV10": 20, "rev-vdW-DF2": 29, "PBEsol": 24}, "in_plane_intensity_km_per_mol": {"PBEsol": 77}, "bond_Å": {"r²SCAN+rVV10": 1.54, "rev-vdW-DF2": 1.555, "PBEsol": 1.548}, "force_constant_eV_per_Å2": 15.0}, {"assignment": "Ge–H stretch of GeH on two Ge and Si", "at": "Ge52", "modes": 1, "harmonic_per_cm": {"r²SCAN+rVV10": 2061, "rev-vdW-DF2": 1969, "PBEsol": 2001}, "with_anharmonicity_per_cm": 1980, "harmonic_with_D_per_cm": 1467, "normal_intensity_km_per_mol": {"r²SCAN+rVV10": 4.9, "rev-vdW-DF2": 12, "PBEsol": 10}, "in_plane_intensity_km_per_mol": {"PBEsol": 58}, "bond_Å": {"r²SCAN+rVV10": 1.541, "rev-vdW-DF2": 1.556, "PBEsol": 1.548}, "force_constant_eV_per_Å2": 15.0}, {"assignment": "bend of SiH on Ge and two Si", "at": "Si55", "share_percent": 63, "mixed_with": "bend of SiH on two Ge and Si (18%)", "modes": 2, "harmonic_per_cm": {"r²SCAN+rVV10": 621, "rev-vdW-DF2": 594, "PBEsol": 586}, "range_per_cm": [610, 626], "harmonic_with_D_per_cm": 463, "normal_intensity_km_per_mol": {"r²SCAN+rVV10": 0.0, "rev-vdW-DF2": 0.0, "PBEsol": 0.0}, "in_plane_intensity_km_per_mol": {"PBEsol": 290}}, {"assignment": "bend of SiH on two Ge and Si", "at": "Si49 Si51", "share_percent": 65, "mixed_with": "bend of SiH on three Ge (19%)", "modes": 5, "harmonic_per_cm": {"r²SCAN+rVV10": 617, "rev-vdW-DF2": 586, "PBEsol": 582}, "range_per_cm": [605, 622], "harmonic_with_D_per_cm": 458, "normal_intensity_km_per_mol": {"r²SCAN+rVV10": 0.5, "rev-vdW-DF2": 0.5, "PBEsol": 0.3}, "in_plane_intensity_km_per_mol": {"PBEsol": 2300}}, {"assignment": "bend of SiH on three Ge", "at": "Si53", "share_percent": 71, "modes": 1, "harmonic_per_cm": {"r²SCAN+rVV10": 607, "rev-vdW-DF2": 574, "PBEsol": 571}, "harmonic_with_D_per_cm": 450, "normal_intensity_km_per_mol": {"r²SCAN+rVV10": 0.0, "rev-vdW-DF2": 0.1, "PBEsol": 0.1}, "in_plane_intensity_km_per_mol": {"PBEsol": 680}}, {"assignment": "bend of GeH on three Si", "at": "Ge50", "modes": 2, "harmonic_per_cm": {"r²SCAN+rVV10": 571, "rev-vdW-DF2": 541, "PBEsol": 542}, "range_per_cm": [560, 575], "harmonic_with_D_per_cm": 408, "normal_intensity_km_per_mol": {"r²SCAN+rVV10": 0.2, "rev-vdW-DF2": 0.3, "PBEsol": 0.1}, "in_plane_intensity_km_per_mol": {"PBEsol": 350}}, {"assignment": "bend of GeH on two Ge and Si", "at": "Ge52", "share_percent": 56, "mixed_with": "bend of GeH on Ge and two Si (37%)", "modes": 2, "harmonic_per_cm": {"r²SCAN+rVV10": 557, "rev-vdW-DF2": 525, "PBEsol": 535}, "range_per_cm": [553, 565], "harmonic_with_D_per_cm": 400, "normal_intensity_km_per_mol": {"r²SCAN+rVV10": 0.7, "rev-vdW-DF2": 0.4, "PBEsol": 0.4}, "in_plane_intensity_km_per_mol": {"PBEsol": 510}}, {"assignment": "bend of GeH on Ge and two Si", "at": "Ge54 Ge56", "share_percent": 74, "mixed_with": "bend of GeH on two Ge and Si (18%)", "modes": 4, "harmonic_per_cm": {"r²SCAN+rVV10": 556, "rev-vdW-DF2": 531, "PBEsol": 531}, "range_per_cm": [552, 566], "harmonic_with_D_per_cm": 398, "normal_intensity_km_per_mol": {"r²SCAN+rVV10": 0.6, "rev-vdW-DF2": 0.8, "PBEsol": 0.7}, "in_plane_intensity_km_per_mol": {"PBEsol": 1600}}], "agreement": "rev-vdW-DF2's wavenumbers lie a mean 4.5% below r²SCAN+rVV10's, and it agrees on the order of 18 of 18 pairs of bands 20 to 200 cm⁻¹ apart. PBEsol's wavenumbers lie a mean 4.0% below r²SCAN+rVV10's, and it agrees on the order of 18 of 18 pairs of bands 20 to 200 cm⁻¹ apart.", "positions_Å": "Si49 6.06 5.08 13.88; Ge50 8.79 7.78 13.88; Si51 16.05 11.52 13.87; Ge52 7.77 3.32 13.92; Si53 10.52 6.05 13.90; Ge54 13.33 8.87 13.89; Si55 11.58 10.59 13.83; Ge56 14.32 13.24 13.90; H73 5.72 5.49 15.27; H74 8.37 8.15 15.32; H75 16.41 11.11 15.26; H76 8.18 2.98 15.37; H77 10.86 5.65 15.30; H78 13.73 8.53 15.33; H79 11.24 11.00 15.23; H80 13.89 13.58 15.34"}, "run_times": ["r²SCAN+rVV10 relaxation in VASP, after a rough warm-up in PBEsol (80 atoms): 1,050 s on 32 vCPUs (AMD EPYC).", "r²SCAN+rVV10 force constants and dipole derivatives by finite differences in VASP, after a rough warm-up in PBEsol, 4 runs (80 atoms): 3,973 to 6,598 s each on 32 vCPUs (AMD EPYC, Intel Xeon).", "r²SCAN+rVV10 forces in two fields along the normal in VASP, after a rough warm-up in PBEsol (80 atoms): 608 s on 32 vCPUs (Intel Xeon).", "rev-vdW-DF2 relaxation in VASP, after a rough warm-up in PBEsol (80 atoms): 696 s on 16 vCPUs (AMD EPYC).", "rev-vdW-DF2 force constants and dipole derivatives by finite differences in VASP, after a rough warm-up in PBEsol, 2 runs (80 atoms): 7,497 to 14,309 s each on 16 vCPUs (AMD EPYC).", "rev-vdW-DF2 forces in two fields along the normal in VASP, after a rough warm-up in PBEsol (80 atoms): 968 s on 16 vCPUs (AMD EPYC).", "PBEsol relaxation in VASP, after a rough warm-up in PBEsol (80 atoms): 364 s on 16 vCPUs (AMD EPYC).", "PBEsol force constants and dipole derivatives by finite differences in VASP, after a rough warm-up in PBEsol, 2 runs (80 atoms): 4,616 to 5,904 s each on 16 vCPUs (AMD EPYC, Intel Xeon).", "PBEsol Born charges by perturbation theory in VASP, after a rough warm-up in PBEsol (80 atoms): 1,623 s on 16 vCPUs (Intel Xeon).", "PBEsol forces in two fields along the normal in VASP, after a rough warm-up in PBEsol (80 atoms): 463 s on 16 vCPUs (Intel Xeon)."]}